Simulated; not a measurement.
{"formula": "La6RhSe5", "space_group": "C2/m", "property": "Bader charges", "method": {"name": "r²SCAN+rVV10, with Bader's analysis of the density", "program": "our DFT code", "known_error": "In our tests on over 100 crystals, our DFT code's and VASP's mean charges of an element differed by 0.01 e in the median, and by about 0.3 e at most, in perchlorates, where our DFT code's match a calculation with all the electrons."}, "notes": ["A Bader charge is not an oxidation state: in a salt it's usually smaller, and in an alloy it also counts how the atoms share the space.", "Our own script averages the atoms' charges, and gives any maximum of the density on a bond between two like atoms of a non-metal or metalloid to those atoms.", "Electrons between the atoms, as in an electride, count as an atom's unless the density has a maximum there."], "values": {"mean_charges_e": {"La": 1.55, "Rh": -1.97, "Se": -1.46}, "mean_basin_volumes_Å3": {"La": 23.2, "Rh": 33.6, "Se": 32.7}}, "structure": {"cell": {"a": 7.479, "b": 12.859, "c": 7.437, "beta": 109.79}, "sites": [["La", "4i", 0.2416, 0, 0.7529], ["La", "8j", 0.2389, 0.16, 0.2397], ["Rh", "2a", 0, 0, 0], ["Se", "2d", 0, 0.5, 0.5], ["Se", "4g", 0, 0.3341, 0], ["Se", "4h", 0, 0.1735, 0.5]], "relaxed_in": "r²SCAN+rVV10", "starting_structure": "a calculated one from the Alexandria database"}, "ground_state": {"method": "r²SCAN+rVV10", "program": "our DFT code", "energy_above_hull_meV_per_atom": 16, "magnetic_order": "none"}, "run_times": {"this_property": ["Our DFT code, r²SCAN+rVV10 single point with Bader charges (12 atoms, 288 k-points): 25 s on 16 vCPUs (AMD EPYC)."]}}